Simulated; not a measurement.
{"formula": "RbTi2(PO4)3", "space_group": "R-3c", "property": "the elastic constants, and the bulk, shear and Young's moduli", "method": {"name": "small strains, starting from the crystal as relaxed in revPBE", "program": "our DFT code", "run_in": "revPBE", "as_run": ["Our DFT code strained the relaxed crystal, in revPBE."], "in_general": "The cell is strained slightly along each independent direction, its atoms are relaxed, and the elastic constants are read from the stresses, in the ground state's own method and magnetic order. The moduli are Hill's means for a dense polycrystal at 0 K. They say how a perfect crystal gives at first, and nothing of when it yields or breaks. Our DFT code, VASP or ABINIT gives the forces and stresses, and our own scripts fit the constants to them. Outside our DFT code they also relax the atoms, and they correct VASP's stress for its cutoff."}, "notes": ["Our DFT code strained the relaxed crystal, in revPBE."], "structure": {"cell": {"a": 8.5, "c": 23.939}, "sites": [["Rb", "6b", 0, 0, 0], ["Ti", "12c", 0, 0, 0.1513], ["P", "18e", 0.2803, 0, 0.25], ["O", "36f", 0.0311, 0.2011, 0.8986], ["O", "36f", 0.0612, 0.2103, 0.1991]], "relaxed_in": "revPBE", "starting_structure": "a measured one from the Crystallography Open Database"}, "values": {"bulk_modulus_in_GPa": 108, "shear_modulus_in_GPa": 55, "Young's_modulus_in_GPa": 142}, "notes_on_the_results": {"notes": ["Elastic constants in GPa (atoms relaxed under strains of about 1%, x along a and y in the plane of a and b): C₁₁ = 157, C₁₂ = 61.1, C₁₃ = 87.3, C₃₃ = 204, C₄₄ = 71.5, C₁₄ = −7.2.", "A polycrystal, by Hill's mean: bulk modulus 108 GPa, shear modulus 55.3 GPa, Young's modulus 142 GPa, Poisson's ratio 0.28."]}, "run_times": {"this_calculation": ["Our DFT code, revPBE relaxation in a fixed cell for the elastic constants, 5 runs (36 atoms, 50 k-points): from 6 s (2 steps) to 51 s (6 steps) on 16 vCPUs, summing to 2.2 min."]}}